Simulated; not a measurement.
{"formula": "Sr4MnTiO8", "space_group": "Cmmm", "property": "altermagnetism and spin splitting", "method": {"name": "r²SCAN+U (U = 1.7 eV on Mn and 1.4 eV on Ti)", "program": "dft", "known_error": "Its classing of a given order agreed with a second analysis for all 137 antiferromagnets in our tests, so it is as sure as the calculated order and structure."}, "notes": ["The remaining notes are on the crystal's structure and ground state.", "In our tests on oxides, the gap in r²SCAN with a U missed measured ones by 0.5 eV on average, and was about as often too wide as too narrow.", "r²SCAN+U can choose the wrong magnetic order, or give one to a crystal that really has none."], "values": {"is_altermagnet": false, "largest_spin_moment_within_a_sphere_μB": 2.56}, "structure": {"cell": {"a": 5.424, "b": 12.557, "c": 5.423}, "sites": [["Sr", "4i", 0, 0.3544, 0], ["Sr", "4j", 0, 0.1445, 0.5], ["Mn", "2a", 0, 0, 0], ["Ti", "2c", 0.5, 0, 0.5], ["O", "4i", 0, 0.1553, 0], ["O", "4j", 0, 0.342, 0.5], ["O", "8o", 0.2466, 0, 0.2461]], "relaxed_in": "r²SCAN+U (U = 1.7 eV on Mn and 1.4 eV on Ti)", "starting_structure": "a calculated one, made by putting other elements into a structure from the Materials Project or the Crystallography Open Database and relaxing it with the learned potential PET-OMat"}, "ground_state": {"method": "r²SCAN+U", "program": "dft", "energy_above_hull_meV_per_atom": 0, "magnetic_order": "antiferromagnetic"}, "notes_on_the_results": {"notes": ["In the calculated order, spins are opposed in all of the Mn–Mn pairs at 5.42 Å and in half at 6.84 Å. The real crystal's pattern can be another.", "It isn't an altermagnet, since a translation takes one spin's atoms to the other's, which makes the two spins' bands the same at every k-point. None of the orders that were searched is one."]}}